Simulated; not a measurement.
{"series": "Guests put into the same voids of amorphous Ru₈₀P₂₀, in which only the guest changes", "guest": "Be", "host": "amorphous Ru₈₀P₂₀", "what": "One extra Be atom, put in turn into each cell's roomiest void and the roomiest that lies 4.5 Å or more from that, and the lowest way that was found out of the place in which it comes to rest. That can be the site of a host atom, which it has pushed away. These are single hops, often uphill or with neighbours moving too, and not a path across the film.", "method": "Plane-wave PAW DFT in our DFT code, in neutral cells at the host's own lattice, with a Gaussian smearing of 0.1 eV and no vibrational terms. r²SCAN relaxed the atoms to about 0.025 eV/Å, and ran climbing-image elastic bands to 0.06, at the one k-point (¼, ¼, ¼) and without the program's default test that a top has only one unstable direction. Its energies are single points with a search for lower electronic states, on a shifted 2×2×2 mesh, with a smooth cutoff centred on 510 eV, and are extrapolated to no smearing. PBEsol and RPBE have the same structures, scaled to the host's volume in that functional, with no relaxation or search of their own, so a very low barrier can come out negative. They start from r²SCAN's state, or for a foreign guest from V to Ni afresh, with a moment on it.", "search": "The learned potential PET-MAD-S 1.6 let the guest fall, up to six times, to any lower state that it found within 2 Å or behind a barrier under 0.3 eV. It then pulled it in up to 16 directions until it rested in a well 2 Å or more away, and relaxed up to six of those paths. r²SCAN ran up to four of the lowest. From r²SCAN's start, another learned potential then made bands to up to 32 points around the guest, and r²SCAN ran up to three of the lowest. Where r²SCAN met a lower start, both searches proposed again from there, for up to six rounds in all. r²SCAN's lowest band from the last start that moves the guest 1.8 Å or more is given, with any that ends in a well preferred.", "definitions": "The solution energy is the cell's with the guest, less the host's and that of an atom of the guest's element. Where the host relaxed to a lower state once the guest was taken out, that state is the reference (host_settled_by_eV). The barrier is the path's top over its start, and the top over the element is the sum of those two. Any settling of the glass along the path counts in its top and end. An element's reference is its crystal, relaxed in each functional: hexagonal close-packed Be. A rate is (kT/h) exp(−barrier/kT), with that prefactor assumed, for a guest that is already at the start. It ignores the hop back, and so is no rate of diffusion. Neighbours lie within 0.45 Å of the sum of the two covalent radii. Charges and volumes are Bader's, and are null where the program warned of unstable basins at or beside the guest, and for Be, whose charges proved erratic. Moments are Hirshfeld's, and in a host that is otherwise no magnet a small one on the cell alone may be an artefact. atoms_near lists those within 3.6 Å of the guest, by their x, y and z from it in Å. band is at the one k-point, and gives each image's distance of the guest from its start in Å, and its energy in eV. Of the other bands, an unfinished one was usually stopped as too high, so its top is no saddle, and one to no well ends under 0.05 eV below its top. band's_warnings are the program's own codes. estimated_change_at_a_relaxed_volume_eV comes from the pressures and the bulk modulus, and isn't included in any value.", "lab_check": "This missed its check. In 16 scored cases in Pd–Cu–Si and Fe–Ni–B glasses, the main method's mean barrier was on average 58% from the measured activation energy of diffusion (as tabulated by Faupel et al., Rev. Mod. Phys., 2003), and too low in all, where our mark was 25%. So these single hops' barriers and rates shouldn't be taken for those of long-range diffusion. Changes between guests in one glass were off by a mean of 0.84 eV, or 95% of their measured size, and 29 of the 45 over 0.3 eV had the right sign. No solution energy was checked.", "known_errors": "Sites differ, so in nitrides and carbides a case's mean solution energy has a standard error of about 0.24 eV (34% of its typical size), and its mean barrier one of 0.23 eV (18%). In other hosts those are 0.16 eV (26%) and 0.18 eV (16%). A missed path leaves a barrier too high, and a missed site leaves a solution energy too high and usually its barrier too low. A settling of the glass that no run exposed counts as binding, and leaves a solution energy too low. The later rounds of the search lowered the first round's top by over 0.1 eV in 161 of 791 voids. In 5% of hops the motion across the top is chiefly the host's, so the barrier of the guest's own step may differ. In 15 cases, a search twice as hard from another seed moved 90 solution energies by a mean of 0.24 eV (31% of their mean size): 22 down and 14 up by over 0.1 eV, and at worst by 2.0. It moved 88 barriers by a mean of 0.29 eV (22% of their mean size): 22 down and 24 up by over 0.1 eV, and at worst by 2.5. It moved those 15 cases' mean barriers by a mean of 0.16 eV (12% of their mean size). Going from the one k-point to the mesh moved 1309 barriers of voids and vacancies by a mean of 0.05 eV (5% of their mean size), and a 3×3×3 mesh then moved 16 voids' barriers by a mean of 0.02 eV (1% of their mean size). VASP's r²SCAN, on the same structures, differed from 23 barriers by a mean of 0.005 eV (0.5% of their mean size). The test of a top's order left 13 voids' barriers unchanged, 12 of them in metallic glasses. Three more, in trial cells of nitrides, gave no comparison, as the repeat found a lower start. No larger cell was tried.", "the_host": {"cells": "3 periodic cells with no surface, chosen from four or five for a low energy and no strong Bragg peak, though so small a cell can be partly ordered or demixed. Learned potentials quenched them from the melt (NEP89, under 1 GPa, at about 2 and 40 K/ps). The learned PET-MAD-S 1.6 annealed each briefly and kept whichever of 500 or more local disturbances, swaps of unlike atoms among them, lowered it, and r²SCAN relaxed it to about zero stress. Such a glass can still settle further, and a deposited film can be more porous, less pure or crystalline.", "atoms_in_a_cell": {"P": 20, "Ru": 80}, "in_r²SCAN_without_spin": {"density_g_cm3": 10.66, "one_cell's_rough_bulk_modulus_GPa": 290, "states_at_the_Fermi_level_per_eV_and_atom": 0.82, "mean_Bader_charges_e": {"P": -0.18, "Ru": 0.04}}}, "over_the_voids": {"solution_energy_eV": {"count": 6, "mean": {"r²SCAN": -0.63, "PBEsol": -0.77, "RPBE": -0.65}, "r²SCAN's_range": [-0.98, -0.21], "r²SCAN's_standard_error": 0.11, "methods'_agreement_beyond_0.05_eV": {"on_each_member's_sign": {"agree": 6, "disagree": 0}, "on_each_pair's_order": {"agree": 14, "disagree": 0}}}, "barrier_eV": {"count": 6, "mean": {"r²SCAN": 1.13, "PBEsol": 1.23, "RPBE": 1.06}, "r²SCAN's_range": [0.62], "r²SCAN's_standard_error": 0.17, "methods'_agreement_beyond_0.05_eV": {"on_each_member's_sign": {"agree": 6, "disagree": 0}, "on_each_pair's_order": {"agree": 13}}}, "top_over_the_element_eV": {"count": 6, "mean": {"r²SCAN": 0.5, "PBEsol": 0.46, "RPBE": 0.42}, "r²SCAN's_range": [-0.36], "r²SCAN's_standard_error": 0.2, "methods'_agreement_beyond_0.05_eV": {"on_each_member's_sign": {"agree": 6, "disagree": 0}, "on_each_pair's_order": {"agree": 11, "disagree": 0, "too_close_to_tell": 4}}}}, "voids": [{"cell": 1, "solution_energy_eV": {"PBEsol": -0.93, "RPBE": -0.81}, "barrier_eV": {"r²SCAN": 1.57, "PBEsol": 1.74, "RPBE": 1.5}, "top_over_the_element_eV": {"r²SCAN": 0.72, "PBEsol": 0.81, "RPBE": 0.69}, "end_over_start_eV": {"r²SCAN": 1.13, "PBEsol": 1.37, "RPBE": 1.13}, "log10_of_the_hop's_rate_per_s": {"100 °C": {"r²SCAN": -8.3, "PBEsol": -10.7, "RPBE": -7.4, "spread": 3.3}, "400 °C": {"r²SCAN": 1.4, "PBEsol": 0.1, "RPBE": 1.9}}, "in_r²SCAN": {"start's_distance_from_the_void_Å": 0.1, "at_the_start": {"neighbours": {"P": {"count": 1, "shortest_Å": 2.34, "mean_Å": 2.34}, "Ru": {"count": 8, "shortest_Å": 2.27, "mean_Å": 2.36}}, "charge_e": null, "moment_μB": 0.0, "atoms_near": "Ru 1.15 -1.96 -0.13; Ru 0.38 1.21 1.93; P -1.38 0.90 -1.67; Ru -2.05 0.99 0.65; Ru -0.81 -1.30 1.81; Ru 0.89 -0.02 -2.20; Ru -1.32 -1.41 -1.40; Ru 0.08 2.33 -0.56; Ru 2.39 0.44 -0.09; P 1.88 -0.52 1.99; P -0.57 -3.34 -0.01; P -1.65 0.37 3.11"}, "host_atoms_displaced_over_1_Å_at_the_start": {"Ru": 1}, "rise_in_the_cell's_pressure_on_insertion_GPa": 1.49, "estimated_change_at_a_relaxed_volume_eV": {"solution_energy": -0.04, "barrier": -0.07}, "at_the_top": {"neighbours": {"P": {"count": 1, "shortest_Å": 2.33, "mean_Å": 2.33}, "Ru": {"count": 6, "shortest_Å": 2.1, "mean_Å": 2.33}}, "charge_e": null, "moment_μB": 0.0, "atoms_near": "Ru 1.65 -1.08 -0.70; Ru -1.25 -0.05 1.78; Ru -1.64 1.03 -0.98; P 0.39 -1.80 1.43; Ru 1.39 0.24 1.89; Ru 1.16 1.83 -0.96; P 0.38 0.53 -2.58; Ru -0.55 -1.48 -2.32; Ru 0.23 2.53 1.56; Ru -0.27 -3.12 -0.37; P -2.08 2.16 1.05; P -2.86 -0.82 -1.40"}, "moving_most_across_the_top": "the guest", "at_the_end": {"neighbours": {"P": {"count": 1, "shortest_Å": 2.4, "mean_Å": 2.4}, "Ru": {"count": 6, "shortest_Å": 2.14, "mean_Å": 2.19}}, "charge_e": null, "moment_μB": 0.0}, "jump_Å": 2.82, "neighbours_left_behind": 6, "other_atoms_that_moved_over_1_Å": [], "band": [[0.0, 0.0], [0.1, 0.42], [0.8, 1.21], [1.9], [2.7, 1.5], [3.1, 1.44], [3.8, 0.97], [4.0, 0.71], [3.9, 0.68], [3.4, 1.19], [2.8, 1.37]], "band's_warnings": ["neb_end_point"], "other_bands'_tops_eV": ["1.88", "2.06 (unfinished)", "2.06 (unfinished)", "2.27 (unfinished)", "2.42 (unfinished)"], "moved_with_spin": false, "rise_in_the_cell's_pressure_from_start_to_top_GPa": 1.1}}, {"cell": 1, "solution_energy_eV": {"r²SCAN": -0.6, "PBEsol": -0.71, "RPBE": -0.6}, "barrier_eV": {"r²SCAN": 0.83, "PBEsol": 0.96, "RPBE": 0.77}, "top_over_the_element_eV": {"r²SCAN": 0.24, "PBEsol": 0.24, "RPBE": 0.17}, "end_over_start_eV": {"r²SCAN": 0.49, "RPBE": 0.51}, "log10_of_the_hop's_rate_per_s": {"100 °C": {"r²SCAN": 1.6, "PBEsol": 0.0, "RPBE": 2.4, "spread": 2.4}, "400 °C": {"r²SCAN": 6.9, "PBEsol": 6.0, "RPBE": 7.4, "spread": 1.4}}, "in_r²SCAN": {"start's_distance_from_the_void_Å": 0.8, "at_the_start": {"neighbours": {"P": {"count": 2, "shortest_Å": 2.3, "mean_Å": 2.35}, "Ru": {"count": 7, "shortest_Å": 2.33, "mean_Å": 2.49}}, "charge_e": null, "moment_μB": 0.0, "atoms_near": "P 0.22 -2.27 0.25; Ru -0.36 2.09 -0.96; Ru 1.67 -1.11 -1.25; P 0.98 1.91 1.10; Ru -1.82 -1.57 -0.51; Ru -0.62 -0.12 -2.38; Ru -0.73 -1.14 2.06; Ru -1.35 1.62 1.53; Ru 1.99 -1.13 1.53; Ru 2.29 1.56 -0.76; Ru -2.73 0.83 -0.88; P -3.00 -0.27 1.22; Ru 1.38 0.91 3.14"}, "host_atoms_displaced_over_1_Å_at_the_start": {"P": 1}, "rise_in_the_cell's_pressure_on_insertion_GPa": 1.34, "estimated_change_at_a_relaxed_volume_eV": {"solution_energy": -0.03, "barrier": -0.04}, "at_the_top": {"neighbours": {"Ru": {"count": 8, "shortest_Å": 2.15, "mean_Å": 2.4}}, "charge_e": null, "moment_μB": 0.0, "atoms_near": "Ru 2.01 0.61 -0.47; Ru -1.94 -0.41 -0.92; Ru 0.73 0.28 2.13; Ru -0.11 -2.33 -0.15; Ru -1.73 1.35 0.97; Ru -0.48 1.61 -1.73; P -1.46 -1.60 1.50; Ru 0.92 -0.99 -2.29; Ru 0.49 2.66 0.84; P 3.09 0.62 1.52"}, "moving_most_across_the_top": "Ru, 2.3 Å from the guest", "at_the_end": {"neighbours": {"Ru": {"count": 7, "shortest_Å": 2.21, "mean_Å": 2.29}}, "charge_e": null, "moment_μB": 0.0}, "jump_Å": 2.63, "neighbours_left_behind": 6, "other_atoms_that_moved_over_1_Å": ["Ru 1.1", "Ru 1.0"], "band": [[0.0, 0.0], [0.1, 0.07], [0.4, 0.12], [0.6, 0.15], [0.9, 0.51], [1.3, 0.78], [1.9, 0.79], [2.1, 0.87], [2.4, 0.63], [2.6, 0.59], [2.6, 0.45]], "other_bands'_tops_eV": ["0.93", "1.27 (unfinished)", "1.52 (unfinished)", "1.59 (unfinished)", "1.47 (unfinished)"], "moved_with_spin": false, "rise_in_the_cell's_pressure_from_start_to_top_GPa": 0.79}}, {"cell": 2, "solution_energy_eV": {"r²SCAN": -0.5, "RPBE": -0.55}, "barrier_eV": {"r²SCAN": 1.23, "PBEsol": 1.34, "RPBE": 1.15}, "top_over_the_element_eV": {"r²SCAN": 0.73, "PBEsol": 0.68, "RPBE": 0.6}, "end_over_start_eV": {"r²SCAN": 0.99, "PBEsol": 1.11, "RPBE": 0.94}, "log10_of_the_hop's_rate_per_s": {"100 °C": {"r²SCAN": -3.8, "PBEsol": -5.2, "RPBE": -2.7, "spread": 2.5}, "400 °C": {"r²SCAN": 3.9, "PBEsol": 3.1, "RPBE": 4.5, "spread": 1.4}}, "in_r²SCAN": {"start's_distance_from_the_void_Å": 0.6, "at_the_start": {"neighbours": {"P": {"count": 1, "shortest_Å": 2.25, "mean_Å": 2.25}, "Ru": {"count": 7, "shortest_Å": 2.25, "mean_Å": 2.45}}, "charge_e": null, "moment_μB": 0.0, "atoms_near": "Ru 1.73 -1.36 -0.49; P 0.55 0.99 -1.95; Ru -1.77 -0.39 1.45; Ru -1.75 0.40 -1.52; Ru 0.99 -0.30 2.11; Ru 2.09 1.40 -0.17; Ru -0.20 -2.36 1.00; P 0.81 1.95 1.63; Ru -0.42 2.76 -0.24; P -2.30 1.59 0.41; Ru 0.14 -1.17 -2.77; P -0.19 -2.84 -1.29; Ru -2.42 -2.16 -0.52; P 3.06 -0.35 1.18"}, "host_atoms_displaced_over_1_Å_at_the_start": {}, "rise_in_the_cell's_pressure_on_insertion_GPa": 0.9, "estimated_change_at_a_relaxed_volume_eV": {"solution_energy": -0.01, "barrier": -0.04}, "at_the_top": {"neighbours": {"P": {"count": 1, "shortest_Å": 2.23, "mean_Å": 2.23}, "Ru": {"count": 7, "shortest_Å": 2.16, "mean_Å": 2.42}}, "charge_e": null, "moment_μB": 0.0, "atoms_near": "Ru 0.83 1.14 -1.64; Ru -1.97 -0.07 0.93; P 0.96 -1.88 -0.70; Ru 0.38 -0.26 2.26; Ru 2.19 0.83 0.82; Ru -1.71 0.29 -1.80; Ru -1.24 -2.12 -0.95; Ru -1.12 2.45 -0.21; Ru 2.84 -0.62 -1.18; Ru 2.21 -1.98 1.12; P 1.14 3.09 -0.48; Ru -1.06 1.75 2.73; P -2.42 -2.49 0.93"}, "moving_most_across_the_top": "P, 2.2 Å from the guest", "at_the_end": {"neighbours": {"P": {"count": 1, "shortest_Å": 2.21, "mean_Å": 2.21}, "Ru": {"count": 7, "shortest_Å": 2.25, "mean_Å": 2.45}}, "charge_e": null, "moment_μB": 0.0}, "jump_Å": 2.81, "neighbours_left_behind": 6, "other_atoms_that_moved_over_1_Å": ["P 1.8"], "band": [[0.0, 0.0], [0.7, 0.11], [1.2, 0.51], [1.6, 0.8], [2.2, 1.12], [2.5, 1.22], [2.7, 1.11], [2.8, 1.0]], "other_bands'_tops_eV": ["1.64 (unfinished)", "1.82 (unfinished)", "1.82 (unfinished)", "1.91 (unfinished)"], "moved_with_spin": false, "rise_in_the_cell's_pressure_from_start_to_top_GPa": 0.91}}, {"cell": 2, "solution_energy_eV": {"r²SCAN": -0.21, "PBEsol": -0.27, "RPBE": -0.25}, "barrier_eV": {"r²SCAN": 0.89, "PBEsol": 0.96, "RPBE": 0.81}, "top_over_the_element_eV": {"r²SCAN": 0.68, "PBEsol": 0.69, "RPBE": 0.56}, "end_over_start_eV": {"r²SCAN": 0.62, "PBEsol": 0.71, "RPBE": 0.59}, "log10_of_the_hop's_rate_per_s": {"100 °C": {"r²SCAN": 0.9, "PBEsol": -0.1, "RPBE": 1.9, "spread": 2.0}, "400 °C": {"r²SCAN": 6.5, "PBEsol": 5.9, "RPBE": 7.1, "spread": 1.2}}, "in_r²SCAN": {"start's_distance_from_the_void_Å": 0.1, "at_the_start": {"neighbours": {"P": {"count": 2, "shortest_Å": 2.24, "mean_Å": 2.26}, "Ru": {"count": 7, "shortest_Å": 2.25, "mean_Å": 2.4}}, "charge_e": null, "moment_μB": 0.0, "atoms_near": "P 0.28 1.99 -0.99; Ru 1.23 -1.79 -0.58; Ru -2.14 0.74 -0.27; P -0.84 0.27 2.11; Ru 1.54 0.40 1.65; Ru -0.26 -0.13 -2.33; Ru -0.64 -1.93 1.44; Ru 2.18 0.61 -1.15; Ru -0.46 2.29 1.15; P -0.89 -2.30 -1.48; Ru -2.79 -2.14 -0.23; Ru 2.09 2.91 0.29"}, "host_atoms_displaced_over_1_Å_at_the_start": {}, "rise_in_the_cell's_pressure_on_insertion_GPa": 1.3, "estimated_change_at_a_relaxed_volume_eV": {"solution_energy": -0.02, "barrier": -0.04}, "at_the_top": {"neighbours": {"P": {"count": 1, "shortest_Å": 2.34, "mean_Å": 2.34}, "Ru": {"count": 5, "shortest_Å": 2.11, "mean_Å": 2.27}}, "charge_e": null, "moment_μB": 0.0}, "moving_most_across_the_top": "the guest", "at_the_end": {"neighbours": {"Ru": {"count": 7, "shortest_Å": 2.13, "mean_Å": 2.28}}, "charge_e": null, "moment_μB": 0.0}, "jump_Å": 2.68, "neighbours_left_behind": 6, "other_atoms_that_moved_over_1_Å": [], "band": [[0.0, 0.0], [0.1, 0.09], [0.4, 0.48], [1.1, 0.84], [1.7, 0.73], [2.1, 0.68], [2.4, 0.78], [2.6, 0.78], [2.7, 0.68], [2.7, 0.54]], "other_bands'_tops_eV": ["0.84", "0.92", "1.05 (unfinished)", "1.30 (unfinished)", "1.49 (unfinished)"], "moved_with_spin": false, "rise_in_the_cell's_pressure_from_start_to_top_GPa": 0.78}}, {"cell": 3, "solution_energy_eV": {"PBEsol": -0.86, "RPBE": -0.69}, "barrier_eV": {"RPBE": 1.56}, "top_over_the_element_eV": {"PBEsol": 0.81, "RPBE": 0.86}, "end_over_start_eV": {"PBEsol": 1.03, "RPBE": 0.88}, "log10_of_the_hop's_rate_per_s": {"100 °C": {"r²SCAN": -9.5, "PBEsol": -9.6, "RPBE": -8.1, "spread": 1.5}, "400 °C": {"r²SCAN": 0.7, "PBEsol": 0.7, "RPBE": 1.5, "spread": 0.8}}, "in_r²SCAN": {"start's_distance_from_the_void_Å": 0.3, "at_the_start": {"neighbours": {"P": {"count": 1, "shortest_Å": 2.33, "mean_Å": 2.33}, "Ru": {"count": 9, "shortest_Å": 2.29, "mean_Å": 2.49}}, "charge_e": null, "moment_μB": 0.0, "atoms_near": "Ru 0.59 -2.14 -0.56; P -1.09 2.01 0.47; Ru -1.04 1.24 -1.71; Ru 1.26 2.00 -0.21; Ru 0.74 -1.12 1.96; Ru -1.88 -0.34 1.67; Ru -2.00 -1.38 -0.76; Ru 1.32 -0.06 -2.20; Ru 2.57 -0.48 0.07; Ru 0.12 1.52 2.29; P -0.83 -0.87 -2.64; P -0.97 -2.52 1.11; P 2.33 0.97 1.80; Ru -3.26 1.21 0.13"}, "host_atoms_displaced_over_1_Å_at_the_start": {}, "rise_in_the_cell's_pressure_on_insertion_GPa": 0.78, "estimated_change_at_a_relaxed_volume_eV": {"solution_energy": -0.01, "barrier": -0.01}, "at_the_top": {"neighbours": {"P": {"count": 2, "shortest_Å": 2.19, "mean_Å": 2.3}, "Ru": {"count": 6, "shortest_Å": 2.18, "mean_Å": 2.29}}, "charge_e": null, "moment_μB": 0.0, "atoms_near": "Ru 0.77 1.54 1.34; P 0.42 -2.13 0.28; Ru -1.13 -1.35 -1.30; Ru 2.09 -0.69 -0.51; Ru -1.19 1.76 -0.86; Ru -2.17 0.06 0.80; P 0.99 1.51 -1.59; Ru -0.22 -1.16 2.23; Ru 0.76 -0.17 -3.11; P -1.41 2.53 1.40; Ru 2.85 2.00 -0.34; Ru -2.31 -2.58 0.83; Ru -1.39 1.06 3.12; Ru 3.00 0.40 1.92"}, "moving_most_across_the_top": "Ru, 2.2 Å from the guest", "at_the_end": {"neighbours": {"P": {"count": 1, "shortest_Å": 2.38, "mean_Å": 2.38}, "Ru": {"count": 8, "shortest_Å": 2.08, "mean_Å": 2.42}}, "charge_e": null, "moment_μB": 0.0}, "jump_Å": 5.29, "neighbours_left_behind": 10, "other_atoms_that_moved_over_1_Å": [], "band": [[0.0, 0.0], [0.0, 0.3], [0.1, 0.32], [0.4, 0.83], [1.6, 0.97], [2.8, 1.0], [3.5, 1.61], [3.8, 1.53], [3.8, 1.54], [4.7, 1.22], [5.3, 0.84]], "other_bands'_tops_eV": ["1.66", "1.93", "1.88 (unfinished)", "1.91 (unfinished)", "2.17 (unfinished)"], "moved_with_spin": false, "rise_in_the_cell's_pressure_from_start_to_top_GPa": 0.25}}, {"cell": 3, "solution_energy_eV": {"r²SCAN": -0.98, "PBEsol": -1.17, "RPBE": -0.97}, "barrier_eV": {"r²SCAN": 0.62, "PBEsol": 0.71, "RPBE": 0.59}, "top_over_the_element_eV": {"r²SCAN": -0.36, "PBEsol": -0.46, "RPBE": -0.38}, "end_over_start_eV": {"r²SCAN": 0.11, "PBEsol": 0.13, "RPBE": 0.08}, "log10_of_the_hop's_rate_per_s": {"100 °C": {"r²SCAN": 4.5, "PBEsol": 3.3, "RPBE": 5.0, "spread": 1.7}, "400 °C": {"r²SCAN": 8.5, "PBEsol": 7.8, "RPBE": 8.8, "spread": 1.0}}, "in_r²SCAN": {"start's_distance_from_the_void_Å": 0.6, "at_the_start": {"neighbours": {"P": {"count": 1, "shortest_Å": 2.42, "mean_Å": 2.42}, "Ru": {"count": 8, "shortest_Å": 2.27, "mean_Å": 2.45}}, "charge_e": null, "moment_μB": 0.0, "atoms_near": "Ru 0.56 1.28 1.79; Ru -0.56 0.62 -2.15; Ru -2.03 -1.13 -0.51; P 1.94 0.89 -1.14; Ru 2.27 -0.44 0.71; Ru -1.30 -0.78 1.92; Ru 1.31 -1.42 -1.58; Ru 0.38 -2.52 0.58; Ru -0.73 2.57 0.05; P -2.54 1.06 -0.04; P -0.75 -2.42 -1.78"}, "host_atoms_displaced_over_1_Å_at_the_start": {"P": 2, "Ru": 1}, "rise_in_the_cell's_pressure_on_insertion_GPa": 0.58, "estimated_change_at_a_relaxed_volume_eV": {"solution_energy": 0.0, "barrier": -0.02}, "at_the_top": {"neighbours": {"P": {"count": 1, "shortest_Å": 2.13, "mean_Å": 2.13}, "Ru": {"count": 5, "shortest_Å": 2.15, "mean_Å": 2.27}}, "charge_e": null, "moment_μB": 0.0, "atoms_near": "P -1.83 0.52 -0.97; Ru 1.58 0.78 1.25; Ru -0.27 -1.63 1.53; Ru -1.23 -1.67 -0.92; Ru 0.50 0.18 -2.28; Ru 0.20 2.28 -0.54; Ru -1.95 1.95 1.06; Ru -0.46 0.63 2.86; Ru 2.87 -1.12 0.15; P 2.75 0.40 -1.56; Ru -3.13 -0.35 1.01; Ru 1.29 -3.28 -0.16; Ru 0.31 2.95 1.94"}, "moving_most_across_the_top": "the guest", "at_the_end": {"neighbours": {"P": {"count": 1, "shortest_Å": 2.37, "mean_Å": 2.37}, "Ru": {"count": 8, "shortest_Å": 2.3, "mean_Å": 2.46}}, "charge_e": null, "moment_μB": 0.0}, "jump_Å": 2.04, "neighbours_left_behind": 4, "other_atoms_that_moved_over_1_Å": ["P 1.3"], "band": [[0.0, 0.0], [0.1, 0.05], [0.2, 0.11], [0.6, 0.37], [1.2, 0.7], [0.32], [2.0, 0.06], [2.0, 0.11], [2.0, 0.11]], "band's_warnings": ["neb_end_point"], "other_bands'_tops_eV": ["0.70", "1.38", "1.14 (unfinished)", "1.18 (unfinished)", "1.41 (unfinished)"], "moved_with_spin": false, "rise_in_the_cell's_pressure_from_start_to_top_GPa": 0.59}}], "run_times": ["a search for paths on the learned potential PET-MAD-S 1.6 (101 atoms): 2,633 s on 16 vCPUs (Intel Xeon).", "r²SCAN relaxations and elastic bands in our DFT code, for a guest in a void, 15 runs (101 atoms): 15 to 114 s each on one H100.", "searches for saddles and their ends with a learned potential, and not DFT, 7 runs (101 atoms): 44 to 102 s each on one shared H100.", "a search for paths on the learned potential PET-MAD-S 1.6, 2 runs (101 atoms): 1,247 to 1,316 s each on 4 vCPUs (Intel Xeon).", "searches for lower electronic states, and single points in r²SCAN, PBEsol and RPBE, in our DFT code, 7 runs (100 to 101 atoms): 36 to 100 s each on one H100.", "r²SCAN relaxation of an element's crystal in our DFT code (2 atoms): 7 s on 8 vCPUs (AMD EPYC).", "PBEsol relaxation of an element's crystal in our DFT code (2 atoms): 6 s on 8 vCPUs (AMD EPYC).", "RPBE relaxation of an element's crystal in our DFT code (2 atoms): 6 s on 8 vCPUs (AMD EPYC).", "searches for lower electronic states, and single points in r²SCAN, PBEsol and RPBE, in our DFT code, 2 runs (100 atoms): 35 to 36 s each on one H200."]}